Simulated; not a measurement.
{"formula": "RbPrNb2O7", "space_group": "Imma", "property": "relaxed structure and formation energy", "method": {"name": "r²SCAN", "program": "our DFT code", "known_error": "On compounds of trivalent lanthanides with 4f in the core in our tests, it missed measured volumes by 1.5% and five formation enthalpies by 0.1 eV per atom on average. Its competing phases and elements may have used any of our builds. Put on one zero, their energies agreed within 0.13 meV per atom in nine of ten, but about one magnetic run in fifty ended in another state."}, "notes": ["The hull is built from a list of measured and predicted phases of these elements, in the same method. Most of those were relaxed by a learned potential and then loosely by DFT, which in a few left the potential's cell as it was.", "A label such as O1 counts that element's sites, in the structure's order.", "The formation energy is relative to bcc Rb, double hcp Pr, bcc Nb and O₂ molecules.", "Our list of phases has no other structure of this formula, so none was compared.", "Pr is calculated as trivalent, with its 4f electrons held in the core, so their moment and levels are left out. Its PAW file is pslibrary's, regenerated with an added f projector that was set by agreement with VASP.", "Holding 4f in the core leaves false steps in formation energy from one lanthanide to the next. In our tests against measurement, and relative to La₂O₃, the sesquioxides in plain r²SCAN are bound too weakly by 0.4 eV for each Pr, 0.25 for Nd and 0.1 for Sm, and too strongly by up to 0.1 for Tb to Er and 0.2 for Tm. Gd's and Lu's, with 4f in the valence, are 0.15 and 0.2 too weak on that scale. The steps are smaller in alloys. The energy above the hull mostly cancels these steps. A frozen 4f shell overstates the lanthanides' contraction. In our r²SCAN tests against measured cells, insulators' volumes were typically 2% too large with Pr or Nd and 1 to 2% too small with Dy to Tm, against 0.5% too large with Y, La or Lu. Pr's filled 4f level can really lie above the anions' bands, and narrow the gap greatly. Pr₂O₃'s measured optical gap is 3.9 eV (quoted by Boust et al., arXiv:2110.00400), while in our test HSE06 gave 5.3 with Pr's 4f shell frozen.", "The gap in r²SCAN is usually too narrow, unless a real 4f level lies inside it."], "values": {"formation_energy_eV_per_atom": -3.058, "energy_above_hull_meV_per_atom": 25, "band_gap_eV": 2.43, "gap_is_direct": false, "least_direct_gap_eV": 2.44, "density_g_per_cm3": 5.22, "volume_Å3_per_atom": 15.16, "magnetic_order_without_4f_moments": "none", "dimensions_of_bonding": 3, "is_polar": false, "nearest_neighbours_Å": {"Nb–O": 1.77, "Pr–O": 2.35, "Rb–O": 2.89}, "neighbours": {"Rb": "8 O (2 at 2.89, 4 at 3.14 and 2 at 3.42 Å) [4 more O at 3.95 Å]", "Pr": "11 O at 2.35 to 2.82 Å [1 more O at 3.17 Å]", "Nb": "6 O (5 at 1.77 to 2.03 and 1 at 2.30 Å) [NbO₆ octahedron, uneven bonds, angles 78 to 102°]", "O1": "2 Nb at 2.30 Å and 3 Pr (1 at 2.35 and 2 at 2.75 Å)", "O2": "2 Nb at 1.97 Å (170° apart) and 2 Pr at 2.82 Å", "O3": "2 Nb at 2.03 Å (143° apart) and 2 Pr at 2.56 Å", "O4": "1 Nb at 1.77 Å and 4 Rb (1 at 2.89, 2 at 3.14 and 1 at 3.42 Å)"}, "shortest_distances_of_other_pairs_Å": {"Pr–Nb": 3.55, "Pr–Pr": 3.8, "Nb–Nb": 3.85, "Rb–Rb": 3.88}, "lowest_mixture_of_other_formulas": [{"formula": "PrNbO4", "space_group": "C2/c", "share_of_atoms": 0.545, "formation_energy_eV_per_atom": -3.379, "structure_is_from": "the Materials Project"}, {"formula": "RbNbO3", "space_group": "P-1", "share_of_atoms": 0.455, "formation_energy_eV_per_atom": -2.728, "structure_is_from": "the Materials Project"}], "energy_above_that_mixture_meV_per_atom": 25}, "structure": {"cell": {"a": 5.463, "b": 22.111, "c": 5.523}, "sites": [["Rb", "4a", 0, 0, 0], ["Pr", "4e", 0, 0.25, 0.0108], ["Nb", "8h", 0, 0.1475, 0.5045], ["O", "4e", 0, 0.25, 0.4362], ["O", "8g", 0.25, 0.1556, 0.25], ["O", "8g", 0.25, 0.6766, 0.25], ["O", "8h", 0, 0.0685, 0.5545]], "relaxed_in": "r²SCAN", "before_relaxation": {"source": "a calculated one from the Materials Project", "space_group": "Imma", "cell": {"a": 5.546, "b": 22.486, "c": 5.573}, "sites": [["Rb", "4a", 0, 0, 0], ["Pr", "4e", 0, 0.25, 0.021], ["Nb", "8h", 0, 0.1473, 0.5021], ["O", "4e", 0, 0.25, 0.4741], ["O", "8g", 0.25, 0.166, 0.25], ["O", "8g", 0.25, 0.6685, 0.25], ["O", "8h", 0, 0.067, 0.4963]]}}, "notes_on_the_results": {"notes": ["DFT reaches this structure both by itself and after a learned potential has taken the relaxation's first steps. No distortion of lower symmetry was looked for, except any that an order of spins or orbitals brings, so the crystal may be unstable against one.", "Through its 11 O, Pr shares faces with 2 Pr and 6 Nb, edges with 2 Pr and 2 Nb, and corners with 2 Pr. Through its 6 O, Nb shares faces with 3 Pr, an edge with 1 Pr, and corners with 5 Nb (Nb–O–Nb 143 to 170°). That count leaves out Rb.", "The relaxed crystal is itself among the listed phases, one from the Materials Project, and the Materials Project or the COD lists a sample in its space group.", "No moments survive from a start with parallel spins.", "The band gap is indirect, from a point near k = (0.26, 0.5, 0.5) to Γ. The least direct gap lies at the zone-boundary point k = (0, 1, 0). Here k is in the reciprocal axes of the conventional cell."]}, "run_times": {"relaxation_and_ground_state": ["The learned potential PET-OMat, first guess at the structure, which DFT may not use (22 atoms): 16 s on 4 vCPUs (AMD EPYC).", "Our DFT code, r²SCAN single point, 2 runs (22 atoms, 25 k-points, spin-polarised): 15 to 18 s each on 4 vCPUs (AMD EPYC).", "Our DFT code, r²SCAN single point (22 atoms, 147 k-points): 13 s on 16 vCPUs (AMD EPYC).", "Our DFT code, r²SCAN relaxation, 2 runs (22 atoms): 25 s (25 k-points, 6 steps) and 25 s (24 k-points, 7 steps) on 4 vCPUs (AMD EPYC).", "Our DFT code, r²SCAN single point with band energies (22 atoms, 25 k-points, bands at 53 k-points): 12 s on 16 vCPUs (AMD EPYC).", "Our DFT code, r²SCAN single point with band energies (22 atoms, 25 k-points, bands at 26 k-points): 21 s on 4 vCPUs (AMD EPYC).", "Together these used 15 vCPU-minutes."]}}